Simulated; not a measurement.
{"formula": "C8H13I2NO", "space_group": "P2_1", "property": "effective masses", "method": {"name": "r²SCAN+rVV10 without spin–orbit coupling or phonons, as the bare bands' conductivity masses, averaged over each edge's carriers at 300 K", "program": "The DFT code and BoltzTraP2 26.3.1"}, "notes": ["A carrier's mass is the harmonic mean over directions.", "The distance to the next band is the least at one k-point, among the states within 0.1 eV of the edge.", "Spin–orbit coupling on its heavy atoms can change the masses markedly.", "Values are capped at 50 mₑ. A heavier mass is only rough, and the interpolation's noise can make it far too light.", "Coordinates of k are in the reciprocal axes of the conventional cell.", "The remaining notes are on the crystal's structure and ground state.", "In a crystal of molecules, the gap in r²SCAN+rVV10 was typically 35 to 45% narrower than by G₀W₀ in our tests.", "With spin–orbit coupling a gap in r²SCAN+rVV10 is usually too narrow, so it needn't be nearer the real one than the gap without."], "caution": "Some of these results are doubtful; see the notes after them.", "values": {"electron_mass_mₑ": 5.5, "electron_masses_by_direction_mₑ": {"along a": 3.1, "along b": 4.5, "normal to the ab plane": "over 50"}, "electron_density_of_states_mass_mₑ": 5.6, "effective_density_of_conduction_states_at_300_K_per_cm3": 3.4e+20, "conduction_bottom_at": "Γ", "distance_to_the_next_conduction_band_eV": 0.13, "hole_mass_mₑ": 17, "hole_masses_by_direction_mₑ": {"along b": 9.8, "at 18° from the normal to the bc plane": 18, "at 18° from c": "over 50"}, "hole_density_of_states_mass_mₑ": 20, "effective_density_of_valence_states_at_300_K_per_cm3": 2.2e+21, "valence_top_at": "near k = (0, 0.18, 0.5)", "distance_to_the_next_valence_band_eV": 0.0}, "structure": {"cell": {"a": 8.616, "b": 7.344, "c": 9.227, "beta": 96.38}, "sites": [["C", "2a", 0.0153, 0, 0.1941], ["C", "2a", 0.1449, 0.0124, 0.3183], ["C", "2a", 0.1436, 0.5024, 0.7517], ["C", "2a", 0.2854, 0.5116, 0.8552], ["C", "2a", 0.2896, 0.5112, 0.0001], ["C", "2a", 0.3102, 0.0147, 0.275], ["C", "2a", 0.3118, 0.7936, 0.4633], ["C", "2a", 0.4077, 0.9509, 0.414], ["H", "2a", 0.0251, 0.115, 0.1204], ["H", "2a", 0.0264, 0.8766, 0.1293], ["H", "2a", 0.0805, 0.7426, 0.3726], ["H", "2a", 0.0934, 0.8874, 0.5126], ["H", "2a", 0.1264, 0.1317, 0.3853], ["H", "2a", 0.1879, 0.5047, 0.06], ["H", "2a", 0.3205, 0.9193, 0.1853], ["H", "2a", 0.3276, 0.7666, 0.5799], ["H", "2a", 0.3309, 0.6682, 0.4046], ["H", "2a", 0.3411, 0.1502, 0.2389], ["H", "2a", 0.3925, 0.5172, 0.8038], ["H", "2a", 0.4151, 0.0592, 0.4959], ["H", "2a", 0.4737, 0.409, 0.6011], ["O", "2a", 0.1562, 0.4954, 0.6207], ["N", "2a", 0.1452, 0.8501, 0.4209], ["I", "2a", 0.0712, 0.9958, 0.7639], ["I", "2a", 0.4945, 0.0193, 0.872]], "relaxed_in": "r²SCAN+rVV10", "starting_structure": "a measured one from the Crystallography Open Database"}, "ground_state": {"method": "r²SCAN+rVV10", "program": "dft", "energy_above_hull_meV_per_atom": 169, "magnetic_order": "none"}, "notes_on_the_results": {"notes": ["Electrons, whose edge lies at Γ: 3.09 mₑ along a, 4.55 along b and 170 normal to the ab plane, with a harmonic mean of 5.46. Their density-of-states mass, with all bands and valleys, is 5.65 mₑ. At the edge's own wavevector, the next band lies 0.37 eV higher. Among the states within 0.1 eV of the edge, that vertical distance falls to about 0.13 eV.", "Holes, whose edge lies at a point near k = (0, 0.18, 0.5): 9.75 mₑ along b, 18.5 at 18° from the normal to the bc plane and 62 at 18° from c, with a harmonic mean of 17.4. Their density-of-states mass, with all bands and valleys, is 19.8 mₑ. At the edge's own wavevector, the next band lies 0.10 eV lower. Among the states within 0.1 eV of the edge, that vertical distance falls to zero.", "HSE06 puts the valence top at Γ, so the holes' masses may differ from these."], "on_the_method": {"known_error": "We have no test on crystals of molecules or on bands as narrow as its electrons' and holes', whose masses depend strongly on the functional, and whose real carriers often hop as small polarons."}}, "run_times": {"this_property": ["r²SCAN+rVV10 single point with band energies, 6 runs (50 atoms, 3×3×3 k-mesh): from 16 s (bands at 1 k-point) to 1.7 min (bands at 217 k-points) on 16 vCPUs, summing to 5.6 min.", "BoltzTraP2, band interpolation and Boltzmann transport (50 atoms, 8 bands, 383 irreducible k-points): 3 s on 4 vCPUs (AMD EPYC).", "Together these used 90 vCPU-minutes."]}}